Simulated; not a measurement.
{"formula": "CoU2S5", "space_group": "C2/c", "property": "Bader charges", "method": {"name": "r²SCAN, with Bader's analysis of the density", "program": "our DFT code", "known_error": "In our tests on over 100 crystals, our DFT code's and VASP's mean charges of an element differed by 0.01 e in the median, and by about 0.3 e at most, in perchlorates, where our DFT code's match a calculation with all the electrons."}, "notes": ["Sites are numbered by element in the order of the structure's list, and are given only where an element's atoms differ by 0.05 e or more.", "A Bader charge is not an oxidation state: in a salt it's usually smaller, and in an alloy it also counts how the atoms share the space.", "Our own script averages the atoms' charges, and gives any maximum of the density on a bond between two like atoms of a non-metal or metalloid to those atoms.", "Electrons between the atoms, as in an electride, count as an atom's unless the density has a maximum there.", "The values leave out spin–orbit coupling.", "The remaining notes are on the crystal's structure and ground state.", "A partly filled 5f shell has several states in r²SCAN, and a calculation can end in one that is up to 0.1 eV per atom above the lowest, with another gap and another ranking of the magnetic orders.", "The ground state's moments on uranium are the spins alone, without the orbital moments that spin–orbit coupling brings. The real moments on uranium, and their order, may be quite different, or they may vanish.", "r²SCAN puts the filled 5f levels of uranium too high and the empty ones too low, which can close a gap, and then makes its magnetic order unreliable.", "r²SCAN can give a metal moments that are too large, or that the real one lacks, and can choose the wrong order."], "caution": "The crystal's structure or ground state is in some doubt; see the notes after the results.", "values": {"mean_charges_e": {"Co": 0.76, "U": 2.14, "S": -1.01}, "charges_of_unlike_sites_e": {"S1": -1.08, "S2": -0.99, "S3": -0.99}, "mean_basin_volumes_Å3": {"Co": 10.7, "U": 18.4, "S": 22.1}}, "structure": {"cell": {"a": 14.76, "b": 6.123, "c": 7.058, "beta": 97.91}, "sites": [["Co", "4c", 0.25, 0.25, 0], ["U", "8f", 0.1087, 0.2091, 0.5832], ["S", "4e", 0, 0.0887, 0.25], ["S", "8f", 0.0966, 0.3781, 0.9277], ["S", "8f", 0.2218, 0.0689, 0.3192]], "relaxed_in": "r²SCAN", "starting_structure": "a calculated one from the Materials Project"}, "ground_state": {"method": "r²SCAN", "program": "our DFT code", "energy_above_hull_meV_per_atom": 31, "magnetic_order": "ferromagnetic"}, "notes_on_the_results": {"notes": ["The remaining notes are on the crystal's structure and ground state.", "The ground state's bands, in r²SCAN, touch or overlap only slightly, and that functional can close a real gap.", "Spin–orbit coupling takes the ground state's density of states at the Fermi level from 0.17 to 0.25 per eV per atom."]}, "run_times": {"this_property": ["Our DFT code, r²SCAN single point with Bader charges (16 atoms, 288 k-points, spin-polarised): 2.8 min on 16 vCPUs (AMD EPYC)."]}}